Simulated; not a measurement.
{"formula": "C14H9CuNO5", "space_group": "P2_1", "property": "orbital make-up of the electronic states", "method": {"name": "r²SCAN+rVV10, with Löwdin's projections of the states", "program": "our DFT code", "known_error": "In our tests on 61 crystals, our DFT code and VASP agreed within 0.05 eV on a centre and 1 point on a share nine times in ten, but another choice of orbitals often changes a share by 10 to 60% of itself, and typically moves a centre by 0.1 eV, or by 0.3 for an early metal's d and 0.7 for a metal's p."}, "notes": ["Our DFT code projects the states on free atoms' orbitals, made orthogonal by Löwdin's method, and our own script averages over energy, so counts and shares are approximate.", "A shell's centre is the mean energy of the middle 80% of its filled states, over all its element's atoms, and its marks are the means around their 10% and 90% points. Its count includes its share of the bonds, so a formally empty shell has one too.", "What a shell has below the lowest energy that is counted, as in the 2s bands of N, O and F, is left out, so its count can be short.", "Energies are from the valence-band top, and states are counted down to −12 eV. A shell may have gaps between its marks, so its centre is a mean and needn't be a level. Weight in a distant band can pull a mark far out, and the centre too.", "The shares of the highest filled and the lowest empty state are means over any states that are degenerate with them. Those within 0.3 eV can differ, since a flatter band nearby can outweigh that state.", "The rest of the states lies in shells that aren't named, such as most elements' outer s, or in no orbital, as between the atoms. Most metals' empty p shells aren't projected on, so their neighbours' counts and shares take in part of that weight.", "The remaining notes are on the crystal's structure and ground state.", "r²SCAN binds monovalent Cu in oxides too weakly against divalent Cu and the metal, by about 0.1 eV for each Cu atom in our test against measurement. So it makes Cu₂O unstable against CuO and Cu, though the real one is stable.", "Without a U, the gap in r²SCAN+rVV10 of a compound with moments on an open d shell can be several times too narrow.", "r²SCAN+rVV10 can choose the wrong magnetic order, or give one to a crystal that really has none."], "caution": "The crystal's structure or ground state is in some doubt; see the notes after the results.", "values": {"filled_shells": {"N 2p": {"electrons_per_atom": 2.8, "centre_eV": -5.87, "lower_mark_eV": -9.5, "upper_mark_eV": -2.0}, "H 1s": {"electrons_per_atom": 0.7, "centre_eV": -6.06, "lower_mark_eV": -9.8, "upper_mark_eV": -3.3}, "Cu 3d": {"electrons_per_atom": 9.2, "centre_eV": -1.86, "lower_mark_eV": -4.3, "upper_mark_eV": -0.6}, "C 2p": {"electrons_per_atom": 2.6, "centre_eV": -5.32, "lower_mark_eV": -9.6, "upper_mark_eV": -1.4}, "O 2p": {"electrons_per_atom": 4.7, "centre_eV": -3.74, "lower_mark_eV": -7.7, "upper_mark_eV": -0.7}}, "shares_within_0.3_eV_of_the_valence_band_top_percent": {"O 2p": 56, "Cu 3d": 34, "C 2p": 5, "N 2p": 1, "the rest": 5}, "shares_within_0.3_eV_of_the_conduction_band_bottom_percent": {"Cu 3d": 62, "O 2p": 28, "C 2p": 3, "the rest": 6}, "shares_of_the_highest_filled_state_percent": {"O 2p": 56, "Cu 3d": 33, "C 2p": 5, "N 2p": 1, "the rest": 5}, "shares_of_the_lowest_empty_state_percent": {"Cu 3d": 63, "O 2p": 26, "C 2p": 4, "N 2p": 1, "the rest": 6}, "other_spins_edge_below_the_valence_band_top_eV": 0.33, "other_spins_edge_above_the_conduction_band_bottom_eV": 0.46, "top_and_bottom_have_opposite_spins": true}, "structure": {"cell": {"a": 8.053, "b": 5.285, "c": 13.422, "beta": 98.33}, "sites": [["N", "2a", 0.0916, 0.0047, 0.2306], ["H", "2a", -0.0179, 0.7266, 0.3062], ["H", "2a", 0.0454, 0.5309, 0.0346], ["H", "2a", 0.0561, 0.2339, 0.4104], ["H", "2a", 0.1425, 0.5993, 0.7348], ["H", "2a", 0.1772, 0.9656, 0.8537], ["H", "2a", 0.1735, 0.3325, 0.5845], ["H", "2a", 0.1836, 0.6502, 0.2764], ["H", "2a", 0.3402, 0.5432, 0.4305], ["H", "2a", 0.4446, 0.6349, 0.6103], ["Cu", "2a", 0.4519, 0.4124, 0.8669], ["C", "2a", 0.047, 0.6523, 0.7801], ["C", "2a", 0.0657, 0.8495, 0.847], ["C", "2a", 0.0578, 0.3844, 0.0916], ["C", "2a", 0.1089, 0.7982, 0.3046], ["C", "2a", 0.1419, 0.1005, 0.4526], ["C", "2a", 0.188, 0.8775, 0.4085], ["C", "2a", 0.1965, 0.2281, 0.098], ["C", "2a", 0.2055, 0.1556, 0.5517], ["C", "2a", 0.2213, 0.0372, 0.1736], ["C", "2a", 0.3009, 0.7142, 0.4651], ["C", "2a", 0.312, 0.987, 0.6099], ["C", "2a", 0.3092, 0.2459, 0.0205], ["C", "2a", 0.3605, 0.7655, 0.5654], ["C", "2a", 0.3749, 0.0434, 0.7187], ["O", "2a", 0.263, 0.388, 0.9455], ["O", "2a", 0.3302, 0.2624, 0.7487], ["O", "2a", 0.3447, 0.8911, 0.1932], ["O", "2a", 0.4411, 0.1152, 0.0247], ["O", "2a", 0.4587, 0.8853, 0.772]], "relaxed_in": "r²SCAN+rVV10", "starting_structure": "a measured one from the Crystallography Open Database"}, "ground_state": {"method": "r²SCAN+rVV10", "program": "our DFT code", "energy_above_hull_meV_per_atom": 222, "magnetic_order": "ferromagnetic", "kind_of_order_is_decided_in_this_method": false}, "notes_on_the_results": {"notes": ["The remaining notes are on the crystal's structure and ground state.", "The magnetic order is undecided, since the lowest states are too close to rank with confidence."]}, "run_times": {"this_property": ["Our DFT code, r²SCAN+rVV10 single point with density of states (60 atoms, 60 k-points, 385-point k-mesh for the density of states, spin-polarised): 7.2 min on 16 vCPUs (AMD EPYC)."]}}